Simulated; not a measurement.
{"title": "A matched pair for the selective deposition of HfO₂: HfCl₄, with Si(nBu)(OH)₃ as the inhibitor, on Ru(0001) and on HfO₂", "precursor": "HfCl₄ [hafnium tetrachloride]", "inhibitor": "Si(nBu)(OH)₃ [butyltrihydroxysilane]", "co-reactant": "H₂O [water]", "series": ["Selective deposition: HfCl₄ [hafnium tetrachloride], after each inhibitor, on two surfaces. The first is bare Ru(0001), and the second is amorphous HfO₂ with 6.7 OH per nm²"], "method": "Plane-wave PAW DFT, on periodic slabs. Learned potentials quenched any glass and proposed the poses and paths, and r²SCAN+rVV10 refined the lowest, so it gives the structures, bond lengths and charges. The other functionals' energies are single points on those structures, with hybrids only where the slab has a gap. A lower pose or path may exist, and only a few sorts of first reaction were searched. On a layer those were up to three sorts at what is left of the surface, and one attack on the inhibitor.", "known_errors": "Such calculations failed our test of whether they predict a measured selectivity. A kinetic rule, which we fixed beforehand, turned their energies into a call of growth on one surface, on the other, or with no selectivity. It was right for 22 of 50 published cases (44%), where always saying “no selectivity” is right for 25. Of the 25 selective cases it got 6 and had 3 backwards, and it called 9 of the other 25 selective. Where all the functionals agreed it was right for 19 of 38. On 24 further cases it got 11, as does that same guess. This tests the slabs, the energies and that rule together, and says nothing of any one energy's accuracy. The simpler comparisons of rates that are given here weren't tested themselves, and neither they nor the methods' agreement should be read as a forecast of whether or where a film grows. Each surface is one small, ideal patch, which is taken to stay as it is. A rate is that of the most reactive site that was found, however scarce, so a face with few such sites can seem as reactive as one with many. Steps, grain boundaries, dirt, later reactions, the precursor's decomposition in the gas and the growth of nuclei are left out, so a ratio of first steps' rates isn't a film's selectivity. This method's transition states missed our check against measurements: r²SCAN+rVV10 put 18 of 19, mostly of small molecules on silicon and metals, lower against the gas than experiments do, and was off by 0.38 eV on average (76% of their mean size, or 3.7 decades in a rate at 250 °C), and rev-vdW-DF2 by 0.30 eV (59%). A second check judged r²SCAN+rVV10's mean errors by pass marks that we fixed beforehand. Its measurements are mostly of small molecules, and its desorptions mostly of weakly bound ones, near 200 K. The 55 free-energy barriers to desorption from metals were 22% off, mostly too high, which passes, but is no better than guessing one value for all (rev-vdW-DF2 was 30% off, mostly too low, and misses). Without Au and Ag r²SCAN+rVV10's error is 32%, which would miss. The 31 on bare oxides and graphite were 18% off, which passes (rev-vdW-DF2 was 29% off, and misses). The 20 prefactors of desorption were 1.5 decades off, mostly too high, which only just passes, but is no better than guessing one value for all. The 16 free-energy barriers to a first reaction on metals were 26% off, mostly too low, which misses (rev-vdW-DF2 was 26% off, mostly too low, and misses). The 14 free-energy barriers to a layer's decomposition on metals were 51% off, mostly too high, which misses, and is no better than guessing one value for all (rev-vdW-DF2 was 50% off, and misses). The worst was four times too high, in a perfect layer that left its fragments no free site, and 3 more layers gave no value. The 10 chances that a precursor reacts at a collision were 4.2 decades off, too high in 8, which misses, and is no better than guessing one value for all (rev-vdW-DF2 was 4.0 decades off, too high in 8, and misses). About half of those references are our estimates from the dose that saturates a face, whereas the calculation is for its best site. The 12 chances that H₂ or CH₄ reacts at a collision with a metal were 1.6 decades off, too high in 12, which passes (rev-vdW-DF2 was 1.0 decades off, too high in 10, and passes). The 43 full layers' densities were 27% off, which misses. On metals the outcome was right for 42 of 43 molecules that react on heating, and 18 of 27 that leave whole, which misses. Another 5 of its slowest cases hadn't ended. No rate was checked for a precursor of Mo, Ru or Hf, on a native oxide, or for any precursor on a layer.", "definitions": "Energies are electronic ones, in eV, with no zero-point term. A binding energy, a top and a reaction energy count from the surface and the molecule apart, and are negative where they lie lower. A reaction's top is its highest saddle, or what stands in for one, and its products may lie higher still. Its barrier is that top above the whole molecule's bound state, as it's given. No barrier was searched between that state and the gas or a path's start, so the desorption barrier is taken as the binding's size. A reaction's values are those of the site where its path was followed, and its product may lie lower at another. A table of the fastest reaction's rates takes each method's own fastest at each temperature. But on a layer each reaction's way in from the gas was followed too, and gives the top where it's the harder step. A layer's loss counts from the intact layer, with any co-reactant apart. It's that of one of the better-held molecules, so a weaker one may go sooner, and the last ones later. A method that has no value for it is given r²SCAN+rVV10's in the fates. Those and the uptakes are a freshly dosed layer's, before any co-reactant. A star marks what is bound to the surface, and ·H a molecule or ligand that has taken up a hydrogen.", "rates": {"about": "Rates are by transition-state theory, from each named method's energies on r²SCAN+rVV10's structures, with a value for each temperature. The spread is the range of the methods' logarithms. rev-vdW-DF2 and optB88-vdW are close kin, so their agreement shows little. Gases are ideal, with their translation, rigid rotation, symmetry number and spin. Calculated vibrations are r²SCAN+rVV10's harmonic ones, of the whole molecule and of the surface's light atoms that it engages. A small imaginary one counts as real, and any under 50 cm⁻¹ is raised to that. Vibrations from the clean face are r²SCAN+rVV10's harmonic ones for the same sort of state without the inhibitor, so they leave out any entropy that crowding takes. Estimated vibrations come from a rule of ours, which turns a gas's rigid motions into soft vibrations and is fitted to calculated ones, so their prefactors are only typical ones. On 919 calculated states, most of them outside that fit, it misses the free energy's thermal part by 12% on average (about 13-fold in a rate at 280 °C), and by far more with bulky ligands, so it's shifted to match a like calculated state where there is one. Every site is taken to cover 0.2 nm², to match the calculated one, to ignore its neighbours and to trap each molecule that strikes it while it's empty. Desorption follows from that by detailed balance. “At once” marks a constant over kT/h, about 10¹³ s⁻¹, where this theory fails and no spread is given. A reaction's rate is how fast an unreacted site is converted for good, if that were its only reaction. A product can fall back until its by-product leaves, or until a further step uses it up, which is assumed to take a second. Only the time that a site spends unreacted is counted, unless a reaction's note says otherwise, so a rate can exceed that step's. A layer's group that leaves as a molecule counts as lost only once it's in the gas. An H atom that splits off an arriving molecule on a metal is assumed not to return. The rate includes the wait for a molecule, so it can't exceed the collisions, and methods that all reach that limit may still differ on the barrier. Tunnelling, other conformers and a weakly bound molecule's free gliding are left out, so the spread isn't the whole error. These are single steps on an ideal face, and not rates of growth.", "celsius": [150, 250, 350], "pressures_Pa": {"precursor": 10, "inhibitor": 100, "co-reactant": 100}}, "surfaces": {"Ru(0001)": {"is": "bare Ru(0001)", "work_function_eV": {"r²SCAN+rVV10": 5.15}}, "HfO₂": {"is": "amorphous HfO₂ with 6.7 OH per nm²", "note": "This is one patch of 1.2 nm² of one glass, whose sites differ from each other and from other patches'.", "slab's_band_edges_from_the_vacuum_eV": {"r²SCAN+rVV10": {"highest_filled": -5.69, "lowest_empty": -1.4}, "HSE06-D3(BJ)": {"highest_filled": -6.39, "lowest_empty": -1.07}}}}, "precursor_on_the_clean_surfaces": {"Ru(0001)": {"cell": "1.01 nm², 64 atoms before the gas, 3×3 k-points and 510 eV", "whole_molecule": {"held_by": "4 bonds between its Hf and the face's Ru and 3 bonds between its Cl and the face's Ru", "shortest_distances_Å": {"its Hf to the face's Ru": 2.54, "its Cl to the face's Ru": 2.45}, "its_most_stretched_bond": "Hf–Cl, by 10%", "bader_charge_of_the_bound_molecule_e": -0.32, "binding_energy_eV": {"r²SCAN+rVV10": -2.91, "optB88-vdW": -2.38}, "vibrations": "calculated", "desorption": {"log10_prefactor_per_second_at_250_C": 17.1, "log10_rate_constant_per_second": {"r²SCAN+rVV10": [-16.3, -9.9, -5.6], "rev-vdW-DF2": [-10.2, -5.0, -1.4], "optB88-vdW": [-9.9, -4.7, -1.2], "spread": [6.4, 4.4]}}}, "fastest_reaction_by_r²SCAN+rVV10_at_250_C": {"equation": "HfCl₄ → HfCl₃* + Cl*", "doubts": ["Some of these results are doubtful; see the notes after them."], "sort": "scission of its Hf–Cl bond", "lengths_at_its_top_Å": {"Hf–Cl, parting": 4.21}, "bader_charge_of_the_gas's_atoms_at_its_end_e": -0.28, "reaction_energy_eV": {"r²SCAN+rVV10": -2.92, "rev-vdW-DF2": -2.41, "optB88-vdW": -2.32, "spread": "0.60 eV (21%)"}, "vibrations": "calculated", "log10_prefactor_per_second_at_250_C": 12.7, "notes_on_the_results": {"doubts": ["By r²SCAN+rVV10 at 250 °C its product mostly falls back, so its rate rests on the assumed further step, and would be higher if that is quicker, as when its parts move apart on the metal or one of them desorbs.", "Its saddle is very loose, or another motion's."]}}}, "HfO₂": {"cell": "1.19 nm², 105 atoms before the gas, 1×1 k-points and 540 eV", "whole_molecule": {"held_by": "2 bonds between its Hf and the face's O, 1 bond between its Cl and the face's Hf and 2 hydrogen bonds between its Cl and the face's H", "shortest_distances_Å": {"its Hf to the face's O": 2.13, "its Cl to the face's Hf": 2.75, "its Cl to the face's H": 2.24}, "its_most_stretched_bond": "Hf–Cl, by 9%", "bader_charge_of_the_bound_molecule_e": -0.12, "binding_energy_eV": {"r²SCAN+rVV10": -2.85, "rev-vdW-DF2": -2.36, "optB88-vdW": -2.59, "HSE06-D3(BJ)": -3.03, "ωB97M-V": -3.01, "spread": "0.67 eV (24%)"}, "vibrations": "calculated", "desorption": {"log10_prefactor_per_second_at_250_C": 17.6, "log10_rate_constant_per_second": {"r²SCAN+rVV10": [-15.0, -8.7, -4.5], "rev-vdW-DF2": [-9.2, -4.1, -0.6], "optB88-vdW": [-11.9, -6.3, -2.5], "HSE06-D3(BJ)": [-17.2, -10.5, -6.0], "ωB97M-V": [-16.9, -10.3, -5.9], "spread": [8.0, 6.4, 5.4]}}}, "fastest_reaction_by_r²SCAN+rVV10_at_250_C": {"equation": "O–H* + HfCl₄ → O–HfCl₃* + HCl", "sort": "exchange of its Cl with the face's O–H", "lengths_at_its_top_Å": {"O–H, parting": 1.39, "H–Cl, forming": 1.43, "Hf–O, forming": 1.88}, "reaction_energy_with_the_by_product_in_the_gas_eV": {"r²SCAN+rVV10": -1.53, "rev-vdW-DF2": -1.23, "optB88-vdW": -1.38, "HSE06-D3(BJ)": -1.68, "ωB97M-V": -1.65, "spread": "0.45 eV (29%)"}, "desorption_barrier_of_the_by_product_eV": {"r²SCAN+rVV10": 0.39, "rev-vdW-DF2": 0.37, "optB88-vdW": 0.41, "HSE06-D3(BJ)": 0.42, "ωB97M-V": 0.34, "spread": "0.08 eV (21%)"}, "vibrations": "calculated", "log10_prefactor_per_second_at_250_C": 12.5}, "other_reactions": [{"equation": "HfCl₄ → HfCl₃* + Cl*", "r²SCAN+rVV10": {"reaction_energy_eV": -2.65}, "notes_on_the_results": {"doubts": ["At 250 °C its product mostly falls back."]}}]}}, "inhibitor_on_the_clean_surfaces": {"Ru(0001)": {"cell": "1.01 nm², 64 atoms before the gas, 3×3 k-points and 540 eV", "whole_molecule": {"held_by": "2 bonds between its O and the face's Ru", "shortest_distances_Å": {"its O to the face's Ru": 2.26}, "bader_charge_of_the_bound_molecule_e": -0.01, "binding_energy_eV": {"r²SCAN+rVV10": -1.7, "rev-vdW-DF2": -1.33, "optB88-vdW": -1.43, "spread": "0.37 eV (22%)"}, "vibrations": "calculated", "desorption": {"log10_prefactor_per_second_at_250_C": 19.1, "log10_rate_constant_per_second": {"r²SCAN+rVV10": [-0.4, 3.4, 5.9], "rev-vdW-DF2": [4.0, 6.9, 8.8], "optB88-vdW": [2.8, 5.9, 8.0], "spread": [4.4, 3.5, 2.9]}}}, "fastest_reaction_by_r²SCAN+rVV10_at_250_C": {"equation": "Si(nBu)(OH)₃ → C₄H₁₁O₃Si* + H*, by O–H scission", "doubts": ["Some of these results are doubtful; see the notes after them."], "sort": "scission of its O–H bond", "lengths_at_its_top_Å": {"O–H, parting": 1.32}, "bader_charge_of_the_gas's_atoms_at_its_end_e": -0.88, "vibrations": "calculated and estimated", "log10_prefactor_per_second_at_250_C": 12.8, "notes_on_the_results": {"doubts": ["Its reaction energy is that of a lower form of the product, to which no way was calculated."]}}, "other_reactions": [{"equation": "Si(nBu)(OH)₃ → Si(nBu)(OH)₂* + OH*", "notes_on_the_results": {"doubts": ["At 250 °C its product mostly falls back."]}}, {"equation": "Si(nBu)(OH)₃ → C₄H₁₁O₃Si* + H*, by C–H scission", "doubts": ["Some of these results are doubtful; see the notes after them."], "notes_on_the_results": {"doubts": ["On its path the molecule comes near its periodic image, so the values include that contact.", "Its reaction energy is that of a lower form of the product, to which no way was calculated."]}}]}, "HfO₂": {"cell": "1.19 nm², 105 atoms before the gas, 1×1 k-points and 540 eV", "whole_molecule": {"held_by": "1 bond between its O and the face's Hf, 3 hydrogen bonds between its H and the face's O and 1 hydrogen bond between its O and the face's H", "shortest_distances_Å": {"its O to the face's Hf": 2.37, "its H to the face's O": 1.63, "its O to the face's H": 2.23}, "its_most_stretched_bond": "O–H, by 4%", "bader_charge_of_the_bound_molecule_e": -0.03, "binding_energy_eV": {"r²SCAN+rVV10": -1.96, "rev-vdW-DF2": -1.64, "optB88-vdW": -1.92, "HSE06-D3(BJ)": -2.01, "ωB97M-V": -1.97, "spread": "0.37 eV (19%)"}, "vibrations": "calculated", "desorption": {"log10_prefactor_per_second_at_250_C": 20.5, "log10_rate_constant_per_second": {"r²SCAN+rVV10": [-1.9], "rev-vdW-DF2": [1.9, 5.5, 7.9], "optB88-vdW": [-1.4, 2.8, 5.7], "HSE06-D3(BJ)": [2.0, 4.9], "ωB97M-V": [-1.9]}}}, "fastest_reaction_by_r²SCAN+rVV10_at_250_C": {"equation": "OH* + Si(nBu)(OH)₃ → C₄H₁₁O₃Si* + H₂O", "sort": "condensation of its O–H with the face's O–H group", "lengths_at_its_top_Å": {"O–H, parting": 1.09, "H–O, forming": 1.37, "Hf–O, forming": 2.26}, "reaction_energy_with_the_by_product_in_the_gas_eV": {"r²SCAN+rVV10": -1.0, "rev-vdW-DF2": -0.78, "optB88-vdW": -1.02, "HSE06-D3(BJ)": -1.18}, "desorption_barrier_of_the_by_product_eV": {"r²SCAN+rVV10": 1.08, "rev-vdW-DF2": 0.91, "optB88-vdW": 1.0, "HSE06-D3(BJ)": 0.95}, "vibrations": "calculated and estimated", "log10_prefactor_per_second_at_250_C": 12.8, "notes_on_the_results": {"doubts": ["A path with a saddle 0.31 eV lower was passed over, for its poorer product or its other stages."]}}, "other_reactions": [{"equation": "Si(nBu)(OH)₃ → C₄H₁₁O₃Si* + H*, by O–H scission", "doubts": ["Some of these results are doubtful; see the notes after them."], "notes_on_the_results": {"doubts": ["At 250 °C its product mostly falls back.", "Its product is only a shoulder just past the saddle, and no settled form of it was found."]}}, {"equation": "Si(nBu)(OH)₃ → Si(nBu)(OH)₂* + OH*", "notes_on_the_results": {"doubts": ["At 250 °C its product mostly falls back."]}}]}}, "inhibitor_layers": {"Ru(0001)": {"form": "a layer of SiC₄H₁₁O₃ from Si(nBu)(OH)₃, held by O–Ru bonds (Si(nBu)(OH)₃ → SiC₄H₁₁O₃* + ½ H₂)", "molecules_in_the_cell": 8, "molecules_per_nm2": 5.1, "height_Å": 8.7, "bonds_to_the_face": {"O–Ru": {"for_each_molecule": 2.6, "mean_Å": 2.19}}, "share_of_the_face_hidden_from_above": 1.0, "widest_opening_from_above_Å": 0.2, "widest_opening_with_one_missing_Å": 1.7, "energy_of_adding_the_first_eV": {"r²SCAN+rVV10": -1.85, "rev-vdW-DF2": -1.52, "optB88-vdW": -1.66, "spread": "0.33 eV (18%)"}, "loss_by_heat": {"equation": "2 SiC₄H₁₁O₃* → SiC₄H₁₂O₃* + C₄H₉ + SiHO₃*", "doubts": ["Some of these results are doubtful; see the notes after them."], "vibrations": "calculated and estimated", "log10_rate_of_crossing_its_top_per_molecule_per_second": {"r²SCAN+rVV10": [-17.4, -11.4, -7.4], "rev-vdW-DF2": [-16.5, -10.7, -6.8], "optB88-vdW": [-17.3, -11.3, -7.3], "spread": [0.9, 0.7, 0.6]}, "notes_on_the_results": {"doubts": ["By r²SCAN+rVV10 at 250 °C its product mostly falls back, so its rate of crossing is an upper limit on its decomposing by this path.", "In 2 SiC₄H₁₁O₃* → SiC₄H₁₂O₃* + C₄H₉ + SiHO₃* nothing was followed to the gas. Its products lie where the path ended, which may be far above their lowest places. So the molecule may decompose nearly as fast as it crosses that top."]}}}, "HfO₂": {"form": "a layer of SiC₄H₁₁O₃ from Si(nBu)(OH)₃, held by O–Hf bonds, in place of some of the face's OH (Si(nBu)(OH)₃ + OH* → SiC₄H₁₁O₃* + H₂O)", "doubts": ["Some of these results are doubtful; see the notes after them."], "molecules_in_the_cell": 5, "molecules_per_nm2": 4.2, "height_Å": 6.1, "bonds_to_the_face": {"O–Hf": {"for_each_molecule": 2.0, "mean_Å": 2.17}, "Si–Hf": {"for_each_molecule": 0.2, "mean_Å": 2.92}}, "hydrogen_bonds": {"the face's O–H to its O": {"for_each_molecule": 0.4, "mean_Å": 1.78}, "its O–H to the face's O": {"for_each_molecule": 0.4}}, "share_of_the_face_hidden_from_above": 0.99, "widest_opening_from_above_Å": 0.8, "face's_protons_left_in_the_cell": {"O–H": 4}, "energy_of_adding_the_first_eV": {"r²SCAN+rVV10": -1.54, "rev-vdW-DF2": -1.24, "optB88-vdW": -1.45, "HSE06-D3(BJ)": -1.78, "ωB97M-V": -1.5, "spread": "0.54 eV (35%)"}, "loss_by_heat": {"equation": "C₄H₁₁O₃Si* + H* → Si(nBu)(OH)₃", "doubts": ["Some of these results are doubtful; see the notes after them."], "note": "In r²SCAN+rVV10 its top is crossed far faster than this, and the rate is set by the escape of what leaves.", "reaction_energy_with_the_by_product_adsorbed_eV": {"rev-vdW-DF2": 0.21, "optB88-vdW": 0.22, "HSE06-D3(BJ)": 0.31, "ωB97M-V": 0.32}, "reaction_energy_with_the_by_product_in_the_gas_eV": {"r²SCAN+rVV10": 2.53, "rev-vdW-DF2": 2.13, "optB88-vdW": 2.51, "HSE06-D3(BJ)": 2.44, "ωB97M-V": 2.7, "spread": "0.57 eV (23%)"}, "vibrations": "calculated", "log10_rate_per_molecule_per_second": {"r²SCAN+rVV10": [-7.6, -2.0, 1.7], "rev-vdW-DF2": [-2.9, 4.9], "optB88-vdW": [-7.3, 1.9], "HSE06-D3(BJ)": [-6.5, -1.2], "ωB97M-V": [-9.5, -3.6, 0.4]}, "notes_on_the_results": {"doubts": ["The layer is crowded, in that its weakest molecule gains 1.0 eV less than a lone one in r²SCAN+rVV10. Any one molecule's loss can relieve that, so a fast loss may only thin the layer."]}}, "loss_by_H₂O": {"equation": "C₄H₁₁O₃Si* + H₂O → Si(nBu)(OH)₃ + OH*", "doubts": ["Some of these results are doubtful; see the notes after them."], "reaction_energy_with_the_by_product_in_the_gas_eV": {"optB88-vdW": 1.34, "HSE06-D3(BJ)": 1.28, "ωB97M-V": 1.43}, "vibrations": "calculated", "notes_on_the_results": {"doubts": ["Another proposed path, which might be lower, came to nothing in DFT.", "A stretch of its way has no located saddle, and a higher one may lie there.", "The layer is crowded, in that its weakest molecule gains 1.0 eV less than a lone one in r²SCAN+rVV10. Any one molecule's loss can relieve that, so a fast loss may only thin the layer."]}}, "notes_on_the_results": {"doubts": ["A proton moved as the first molecule relaxed, so that its energy is that of SiC₄H₁₀O₃, and not quite its equation's.", "Its first molecule's energy is -1.54 eV in r²SCAN+rVV10, where the separate calculation of its reactions on the clean face gave -1.00, at another site or in another pose or cell."]}}}, "precursor_on_a_full_layer": {"Ru(0001)": {"cell": "1.57 nm², with 252 atoms in the slab and its layer, 2×2 k-points and a cutoff of 540 eV", "whole_molecule": {"held_by": "no bond or hydrogen bond, going by distances", "shortest_distances_Å": {"its Hf to an inhibitor's H": 2.85}, "height_of_its_Hf_above_the_undisturbed_layer's_highest_heavy_atom_Å": 1.9, "bader_charge_of_the_bound_molecule_e": 0.01, "binding_energy_eV": {"r²SCAN+rVV10": -0.37, "rev-vdW-DF2": -0.32, "optB88-vdW": -0.49, "spread": "0.17 eV (46%)"}, "vibrations": "estimated", "desorption": {"log10_rate_constant_per_second": {"r²SCAN+rVV10": ["at once", "at once", "at once"], "rev-vdW-DF2": ["at once", "at once", "at once"], "optB88-vdW": [12.0, 12.9, "at once"]}}}, "other_reactions": [{"equation": "[C₄H₁₁O₃Si]H* + HfCl₄ → [C₄H₁₁O₃Si]HfCl₃* + HCl, where the inhibitor's group is in square brackets", "r²SCAN+rVV10": {"reaction_energy_with_the_by_product_in_the_gas_eV": 0.83}}]}, "HfO₂": {"note": "These take the layer as given, though r²SCAN+rVV10 doesn't show it to stay at 350 °C.", "cell": "1.19 nm², with 190 atoms in the slab and its layer, 1×1 k-points and a cutoff of 540 eV", "doubts": ["Some of these results are doubtful; see the notes after them."], "whole_molecule": {"held_by": "no bond or hydrogen bond, going by distances", "shortest_distances_Å": {"its Hf to an inhibitor's H": 3.17}, "height_of_its_Hf_above_the_undisturbed_layer's_highest_heavy_atom_Å": 0.2, "bader_charge_of_the_bound_molecule_e": 0.01, "binding_energy_eV": {"r²SCAN+rVV10": -0.57, "rev-vdW-DF2": -0.45, "optB88-vdW": -0.7, "HSE06-D3(BJ)": -0.64, "ωB97M-V": -0.67, "spread": "0.25 eV (44%)"}, "vibrations": "estimated", "desorption": {"log10_prefactor_per_second_at_250_C": 16.5, "log10_rate_constant_per_second": {"r²SCAN+rVV10": [11.0, 12.1, 12.8], "rev-vdW-DF2": [12.4, "at once", "at once"], "optB88-vdW": [9.5, 10.8, 11.7], "HSE06-D3(BJ)": [10.1, 11.4, 12.2], "ωB97M-V": [9.8, 11.1, 12.0], "spread": [2.9, null, null]}}}, "other_reactions": [{"equation": "O–H* + HfCl₄ → O–HfCl₃* + HCl", "doubts": ["Some of these results are doubtful; see the notes after them."], "r²SCAN+rVV10": {"reaction_energy_with_the_by_product_in_the_gas_eV": 0.17}, "notes_on_the_results": {"doubts": ["Its saddle wasn't followed down to the reactants and the products.", "In the learned potential its products didn't keep the equation's bonds while they lay together on the surface, so only their energy apart is given.", "The search met a form of the layer that lies 0.22 eV below the one that it was given, and its energies count from that.", "Other bonds changed too, or an inhibitor was pushed up, and the energies include that."]}}], "notes_on_the_results": {"doubts": ["The search met a form of the layer that lies 0.22 eV below the one that it was given, and its energies count from that.", "Other bonds changed too, or an inhibitor was pushed up, and the energies include that."]}}}, "precursor_on_a_layer_with_one_molecule_missing": {"Ru(0001)": {"cell": "1.57 nm², with 233 atoms in the slab and its layer, 2×2 k-points and a cutoff of 540 eV", "whole_molecule": {"held_by": "no bond or hydrogen bond, going by distances", "shortest_distances_Å": {"its Hf to an inhibitor's H": 2.81}, "height_of_its_Hf_above_the_undisturbed_layer's_highest_heavy_atom_Å": 1.3, "bader_charge_of_the_bound_molecule_e": 0.0, "binding_energy_eV": {"r²SCAN+rVV10": -0.47, "rev-vdW-DF2": -0.35, "optB88-vdW": -0.58, "spread": "0.23 eV (49%)"}, "vibrations": "estimated", "desorption": {"log10_rate_constant_per_second": {"r²SCAN+rVV10": [12.2, "at once", "at once"], "rev-vdW-DF2": ["at once", "at once", "at once"], "optB88-vdW": [10.9, 12.0, 12.7]}}}, "notes_on_the_results": {"doubts": ["The whole precursor binds more strongly once it has entered between the inhibitors, which is listed as a reaction.", "The search met a form of the layer that lies 0.64 eV below the one that it was given, and its energies count from that."]}}, "HfO₂": {"note": "These take the layer as given, though r²SCAN+rVV10 doesn't show it to stay at 350 °C.", "cell": "1.19 nm², with 173 atoms in the slab and its layer, 1×1 k-points and a cutoff of 540 eV", "whole_molecule": {"held_by": "bonding of its Hf to an inhibitor's O and hydrogen bonding of its Cl to an inhibitor's H", "shortest_distances_Å": {"its Cl to an inhibitor's H": 2.05, "its Hf to an inhibitor's O": 2.3}, "height_of_its_Hf_above_the_undisturbed_layer's_highest_heavy_atom_Å": -1.5, "bader_charge_of_the_bound_molecule_e": -0.04, "binding_energy_eV": {"rev-vdW-DF2": -1.36, "optB88-vdW": -1.63, "HSE06-D3(BJ)": -1.69, "ωB97M-V": -1.77}, "vibrations": "estimated", "desorption": {"log10_prefactor_per_second_at_250_C": 17.3, "log10_rate_constant_per_second": {"r²SCAN+rVV10": [-1.9, 4.3], "rev-vdW-DF2": [1.0, 4.1, 6.2], "optB88-vdW": [-2.2, 4.1], "HSE06-D3(BJ)": [-3.0, 0.9, 3.5], "ωB97M-V": [-3.9, 0.1, 2.9]}}}, "other_reactions": [{"equation": "[C₄H₁₀O₃Si]H* + HfCl₄ → [C₄H₁₀O₃Si]HfCl₃* + HCl, where the inhibitor's group is in square brackets", "doubts": ["Some of these results are doubtful; see the notes after them."], "r²SCAN+rVV10": {"reaction_energy_with_the_by_product_in_the_gas_eV": -0.11}, "notes_on_the_results": {"doubts": ["Its saddle wasn't followed down to the reactants and the products.", "In the learned potential its products didn't keep the equation's bonds while they lay together on the surface, so only their energy apart is given.", "The search met a form of the layer that lies 0.33 eV below the one that it was given, and its energies count from that."]}}], "notes_on_the_results": {"doubts": ["The search met a form of the layer that lies 0.33 eV below the one that it was given, and its energies count from that."]}}}, "comparison": {"about": "These are calculated steps on ideal slabs, and no forecast of whether or where a film grows, even where the methods agree. A rule that we built on such steps called 22 of 50 published cases of selective deposition rightly (44%), where always saying “no selectivity” gets 25. What follows comes from the same states as the rates above. The precursor's uptake is how often an empty site gains it for at least a second. Where the bound molecule stays that long, every collision is assumed to count, less any that a calculated saddle before that state turns back. Otherwise it's the collisions times the chance of its likeliest reaction that leaves its central atom there. It has a range where a product can fall back or carry that atom off, or where the whole molecule, if it ignored its neighbours, would fill most sites but leaves within a second, as the further step that uses that state up takes a second or no time. Where r²SCAN+rVV10 has a by-product leave within that second, its calculated exit is the further step, and gives no range. By our own criterion the inhibitor stays where a lone molecule takes the layer's form within 100 s at 100 Pa, and then can't return to the gas within a second. A form that loses an H to a metal, or an acidic one to a bare metallic nitride's N or a metal's adsorbed O (whose hop to the metal is assumed), stays instead unless it's over 0.2 eV uphill in free energy, with that H adsorbed or gone as H₂ at 0.1 Pa, and always where we lack the H's energy. The layer is then taken to be complete, unless heat removes one of its molecules, or takes one over the top of a scission on a metal (other than a β hydrogen's), within a second, which may only thin it, and the precursor then has no rate. Nor has it where a form that wouldn't last crosses such a top, or loses one of two fragments other than H, sooner than it returns to the gas. Otherwise, where no form stays the surface is taken to be clean, though a few molecules may still break there, and where only another form does, whose layer wasn't calculated, the precursor has no rate. A layer is full by our own cut-off on what a further molecule gains, and a missing molecule's site is as it was before the inhibitor came. Further bonds, cross-links and reactions of a molecule's leftover ligands are left out, and only a few sorts of loss were searched. A form that has given off a by-product is assumed not to return, though on a hydroxylated oxide it might, by taking a neighbouring OH's proton.", "the_inhibitor's_fate": {"Ru(0001)": {"r²SCAN+rVV10": ["stays", "stays", "stays"], "rev-vdW-DF2": ["stays", "stays", "stays but may not fill its layer"], "optB88-vdW": ["stays", "stays", "stays"]}, "HfO₂": {"r²SCAN+rVV10": ["stays", "stays", "thins or decomposes"], "rev-vdW-DF2": ["stays", "thins or decomposes", "thins or decomposes"], "optB88-vdW": ["stays", "stays", "thins or decomposes"], "HSE06-D3(BJ)": ["stays", "stays", "thins or decomposes"], "ωB97M-V": ["stays", "stays", "thins or decomposes"]}}, "log10_of_the_precursor's_uptake_on_Ru(0001)_over_that_on_HfO₂": {"without the inhibitor": {"r²SCAN+rVV10": [0.0, 0.0, 0.0], "rev-vdW-DF2": [0.0, 0.0, 0.0], "optB88-vdW": [0.0, 0.0, 0.0], "spread": [0.0, 0.0, 0.0]}}, "at_250_C": {"without the inhibitor": "By r²SCAN+rVV10, on Ru(0001) the precursor binds by 2.9 eV and stays, and is assumed to be taken up at every collision, which is an upper limit, as any barrier on its way in is left out. On HfO₂ the precursor binds by 2.8 eV and stays, and is assumed to be taken up at every collision, which is an upper limit, as any barrier on its way in is left out. Its calculated uptake is within tenfold on the two by all 3 methods. It's over 1 s⁻¹ on both by all 3 methods."}}}